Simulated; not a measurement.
{"formula": "Cs2In3Cl5", "space_group": "C2/m", "property": "refractive index and optical absorption", "method": {"name": "r²SCAN+rVV10 by independent particles, moved to HSE06's gap, without excitons, local fields, phonons or spin–orbit coupling", "program": "dft", "known_error": "In our tests on 54 crystals with direct gaps over 1.2 eV, it missed the refractive index measured below the gap by 3% on average, while Abbe numbers were about a quarter too high, and absorption near the edge was often only half the measured."}, "notes": ["The onsets share the error of HSE06's gap. In our tests on 31 oxides and halides of Zn, Cd, Ga, In, Ge, Sn or Sb, HSE06's gap was nearly always narrower than the measured one, by 0.55 eV on average.", "Coordinates of k are in the reciprocal axes of the conventional cell.", "The remaining notes are on the crystal's structure and ground state.", "The gap of a halide in r²SCAN+rVV10 is typically 25 to 35% too narrow, by our tests."], "caution": "The crystal's structure or ground state is in some doubt; see the notes after the results.", "values": {"refractive_index_at_long_wavelengths": 2.06, "electronic_permittivity": 4.26, "refractive_index_at_589_nm": 2.29, "refractive_index_at_589_nm_by_polarisation": {"along a": 2.09, "along b": 2.38, "perpendicular to the ab plane": 2.41}, "birefringence_at_long_wavelengths": 0.113, "birefringence_at_589_nm": 0.313, "abbe_number": null, "onset_of_direct_absorption_at_1_per_μm_eV": 2.31, "onset_above_band_gap_eV": 0.33, "onset_of_direct_absorption_at_10_per_μm_eV": 2.9, "direct_absorption_at_589_nm_per_μm": 0, "efficiency_of_an_ideal_solar_cell_0.5_μm_thick_by_direct_absorption_percent": 13.4}, "structure": {"cell": {"a": 16.899, "b": 4.392, "c": 10.373, "beta": 119.79}, "sites": [["Cs", "4i", 0.1455, 0, 0.7621], ["In", "2a", 0, 0, 0], ["In", "4i", 0.3806, 0, 0.6633], ["Cl", "2d", 0, 0.5, 0.5], ["Cl", "4i", 0.2432, 0, 0.3599], ["Cl", "4i", 0.3742, 0, -0.0002]], "relaxed_in": "r²SCAN+rVV10", "starting_structure": "a calculated one from the Alexandria database"}, "ground_state": {"method": "r²SCAN+rVV10", "program": "dft", "energy_above_hull_meV_per_atom": 119, "magnetic_order": "none"}, "notes_on_the_results": {"notes": ["Every transition is moved up by 0.47 eV, which makes the least direct gap 2.31 eV, as in HSE06. The band gap in HSE06 is 1.99 eV, and without phonons nothing is absorbed between the two.", "The transition across r²SCAN+rVV10's least direct gap, at the zone-boundary point k = (0.5, 0.5, 0), is weak: its Kane energy 2|p|²/m is 0.86 eV, as a mean over polarisations. The first transition at that point whose mean Kane energy is 1 eV or more lies 2.16 eV higher.", "Some polarisation reaches 1 per μm at 2.31 eV, and at 2.96 eV all of them do, a spread of 0.64 eV. The first polarisation lies along b and the last at 3° from a, 90° apart.", "Up to 9 eV, the mean ε₂, smoothed by 0.1 eV, has 5 peaks, of which the lowest in energy and the most prominent are 2.1 at 3.4 eV, 4.4 at 5.6 eV, 4.2 at 6.2 eV and 3.7 at 7.0 eV.", "The mean index rises by 0.1363 from 656 to 486 nm, for an Abbe number of 9.5, which doesn't count, since the crystal absorbs at or near those wavelengths.", "The mean indices, the absorption, its onsets and the efficiency are from n and k averaged over the three principal polarisations, whose permittivities are the eigenvalues of the complex tensor. The electronic permittivity is the mean of those eigenvalues in the static limit, and so needn't be the mean index squared.", "Sunlight (AM1.5G) offers 14.9 mA/cm² above the band gap of 1.99 eV, of which a film 500 nm thick on a mirror, with no reflection at its front, absorbs 8.7 by direct transitions. With only the radiative loss of a perfect absorber with that gap, a film's efficiency would be 13.4%. With so indirect a gap a real film also absorbs with a phonon's help, as silicon does, and could be far more efficient.", "The remaining notes are on the crystal's structure and ground state.", "The crystal's relaxation moved far from the starting structure."]}, "run_times": {"this_property": ["HSE06 single point with band energies (10 atoms, 36 k-points, bands at 4 k-points): 18 s on 16 vCPUs (Intel Xeon).", "r²SCAN+rVV10 single point with independent-particle optics (10 atoms, 60 k-points, 104 bands, k·p interpolation between the k-points): 69 s on 4 vCPUs (Intel Xeon).", "r²SCAN+rVV10 single point with independent-particle optics (10 atoms, 60 k-points, 1 k-point for the optics, 21 empty bands): 43 s on 4 vCPUs (Intel Xeon).", "Together these used 12 vCPU-minutes."]}}